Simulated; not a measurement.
{"formula": "AgRuF7", "space_group": "P2_1/c", "property": "dielectric response", "method": {"name": "r²SCAN+rVV10 finite displacements for the vibrations and the Born charges, by forces and Berry phases, and HSE06 perturbation theory for the electronic permittivity, at 0 K, in its magnetic order", "program": "dft", "known_error": "In our tests of this method on magnetic insulators in which HSE06 gave a value, most of them with a U, the electronic permittivity was typically 5% from the measured one (12 crystals, whose mean errors reached 10%), and the static one typically 7% (15, many measured at room temperature, whose mean errors reached 21%), but no tested crystal was made of layers or chains or had a moment on a 4d or 5d metal."}, "notes": ["Perturbation theory here doesn't take r²SCAN with spin, so the electronic permittivity is HSE06's, on the same structure.", "The indices and the reflectance, at normal incidence, hold well below the gap and above the vibrations, and the polarisability is by Clausius and Mossotti's relation. A single permittivity is a mean over directions, and the single index and the reflectance follow from the mean electronic permittivity. The principal indices are listed lowest first, and the birefringence is their spread.", "Tensors have x along a and y in the plane of a and b, and a Born tensor is that of the atom at its site's listed position, with a row for each direction of the field. An element's sites are numbered in the structure's order.", "The listed frequencies are harmonic, at Γ and transverse, with each degenerate set given once. Stability away from Γ wasn't calculated.", "The remaining notes are on the crystal's structure and ground state.", "A non-collinear magnetic order, of which none was calculated, may be lower.", "Without a U, the gap in r²SCAN+rVV10 of a compound with moments on an open d shell can be several times too narrow.", "r²SCAN+rVV10 can choose the wrong magnetic order, or give one to a crystal that really has none."], "caution": "Some of these results are doubtful; see the notes after them.", "structure": {"cell": {"a": 8.362, "b": 5.349, "c": 11.865, "beta": 112.99}, "sites": [["Ag", "4e", 0.1552, 0.1882, 0.2215], ["Ru", "4e", 0.2868, 0.6943, 0.0563], ["F", "4e", 0.0251, 0.6212, 0.7349], ["F", "4e", 0.0486, 0.7438, 0.4973], ["F", "4e", 0.2741, 0.5267, 0.1957], ["F", "4e", 0.2443, 0.1023, 0.4713], ["F", "4e", 0.3238, -0.0036, 0.1491], ["F", "4e", 0.3053, 0.6311, 0.4294], ["F", "4e", 0.4761, 0.1359, 0.3781]], "relaxed_in": "r²SCAN+rVV10", "starting_structure": "a measured one from the Crystallography Open Database"}, "values": {"static_permittivity": 6.13, "electronic_permittivity": 3.24, "ionic_permittivity": 2.9, "refractive_index": 1.8, "principal_refractive_indices": [1.627, 1.823, 1.933], "birefringence": 0.306, "reflectance_below_the_gap": 0.081, "electronic_polarisability_Å3_per_formula_unit": 12.5, "static_permittivity_tensor": [[5.6, 0, -0.64], [0, 6.06, 0], [-0.64, 0, 6.74]], "electronic_permittivity_tensor": [[3.23, 0, -0.23], [0, 3.74, 0], [-0.23, 0, 2.74]], "born_charges_e": [{"site": "Ag", "mean": 2.34, "tensor": [[1.87, 0.01, -0.23], [-0.35, 3.14, 0.1], [-0.18, -0.11, 2.0]]}, {"site": "Ru", "mean": 4.72, "tensor": [[4.75, -0.44, -0.84], [0.1, 4.68, -0.27], [0.31, 0.3, 4.74]]}, {"site": "F1", "mean": -0.74, "tensor": [[0.02, -0.28, 0.02], [1.34, -1.67, -0.26], [-0.21, 0.1, -0.56]]}, {"site": "F2", "mean": -0.9, "tensor": [[-1.27, -0.19, -0.32], [-0.22, -0.51, -0.06], [-0.81, -0.13, -0.92]]}, {"site": "F3", "mean": -1.23, "tensor": [[-1.07, -0.9, 0.81], [-0.62, -1.26, 0.81], [0.61, 0.82, -1.38]]}, {"site": "F4", "mean": -0.92, "tensor": [[-0.44, -0.27, 0.25], [0.02, -1.39, 0.64], [0, 0.75, -0.94]]}, {"site": "F5", "mean": -1.23, "tensor": [[-0.92, 0.66, 0.46], [0.43, -1.74, -0.82], [0.34, -0.91, -1.02]]}, {"site": "F6", "mean": -0.91, "tensor": [[-0.71, 0.35, 0.65], [0.31, -0.8, -0.63], [0.42, -0.52, -1.21]]}, {"site": "F7", "mean": -1.13, "tensor": [[-2.22, -0.29, -0.8], [-0.24, -0.46, -0.12], [-0.5, -0.04, -0.72]]}], "infrared_active_frequencies_cm-1": [47, 53, 57, 68, 70, 82, 87, 96, 100, 108, 114, 127, 139, 139, 155, 161, 174, 196, 204, 207, 207, 231, 234, 243, 250, 252, 256, 260, 270, 272, 275, 280, 281, 311, 320, 325, 344, 461, 482, 520, 531, 560, 563, 620, 622, 654, 656, 659, 668, 684, 721], "permittivity_that_each_adds": [0.03, 0.0, 0.0, 0.15, 0.11, 0.34, 0.0, 0.36, 0.03, 0.04, 0.01, 0.0, 0.38, 0.06, 0.07, 0.03, 0.02, 0.0, 0.0, 0.01, 0.01, 0.03, 0.0, 0.0, 0.01, 0.01, 0.0, 0.0, 0.0, 0.05, 0.01, 0.02, 0.03, 0.0, 0.09, 0.02, 0.0, 0.05, 0.04, 0.02, 0.26, 0.17, 0.0, 0.05, 0.01, 0.17, 0.07, 0.02, 0.05, 0.08, 0.0], "other_optical_frequencies_cm-1": [28, 38, 47, 67, 69, 73, 82, 83, 93, 93, 96, 104, 118, 119, 128, 141, 142, 158, 162, 176, 197, 210, 212, 220, 228, 232, 236, 240, 257, 261, 269, 270, 275, 281, 292, 294, 313, 320, 325, 342, 461, 483, 520, 531, 554, 573, 619, 625, 661, 664, 671, 674, 692, 703], "highest_polar_longitudinal_frequency_cm-1": 729}, "ground_state": {"method": "r²SCAN+rVV10", "program": "dft", "energy_above_hull_meV_per_atom": 0, "magnetic_order": "antiferromagnetic"}, "notes_on_the_results": {"notes": ["Light that passes straight through the layers has indices of 1.717 and 1.933, which differ by 0.217.", "For a field straight across the layers the static permittivity is 5.32. Of the 2.90 that the ions add to the mean permittivity, 0.38 comes from the vibration at 139 cm⁻¹ (kinetic energy 86% F), 0.36 from that at 96 cm⁻¹ (61% F and 32% Ag) and 0.34 from that at 82 cm⁻¹ (52% F, 37% Ag and 11% Ru). The lowest vibration that adds 0.1 or more is at 68 cm⁻¹ (77% F, 13% Ag and 10% Ru), and adds 0.15. The polar vibrations' mean frequency, weighted by what each adds and taken over inverse squares, is 124 cm⁻¹. That leaves out those under 68 cm⁻¹, which together add only 0.04.", "The lowest optical vibration's kinetic energy is 40% Ag, 36% F and 24% Ru, and the highest one's 77% F and 23% Ru.", "Where the gap without exact exchange is narrow or closed, as it is here, HSE06's electronic permittivity can be far off.", "Whether it has a gap depends on its magnetic state, since it is a metal in at least one other that was tried.", "The structure's symmetry forbids piezoelectricity.", "For comparison, the crystal was relaxed again and calculated wholly in PBEsol, with a U of 5 eV on Ag and 3.5 eV on Ru, without dispersion forces. Its volume there is 12.3% larger. Its gap on the k-mesh is then 1.36 eV. That gives a mean electronic permittivity of 3.59 and a static one of 6.19, with the lowest vibration at 22 cm⁻¹. That relaxation, and any run in PBEsol with phonons or Berry phases, count in this record's times, but not in its values.", "The remaining notes are on the crystal's structure and ground state.", "Its volume ends 6% smaller than in the measured structure from which it began. The calculation leaves out thermal and zero-point expansion.", "The ground state leaves out spin–orbit coupling, which is strong on Ru, and can change or remove the moments, and with them the order and any gap."]}, "run_times": {"this_property": ["r²SCAN+rVV10 finite-difference Γ-point phonons with their ground state (36 atoms, 50 k-points, spin-polarised): 81 min on 16 vCPUs (Intel Xeon).", "r²SCAN+rVV10 single point with Berry-phase polarisation, 55 runs (36 atoms, 140 k-points, spin-polarised): 2.7 to 5.8 min each on 16 vCPUs (Intel Xeon), summing to 3.6 h.", "HSE06 single point (36 atoms, 18 k-points, spin-polarised): 4.4 min on 16 vCPUs (Intel Xeon).", "HSE06 DFPT permittivity and Born charges with their ground state (36 atoms, 18 k-points, further k-points of its own for the field's response, spin-polarised): 30 min on 32 vCPUs (Intel Xeon).", "PBEsol+U single point, 2 runs (36 atoms, 24 k-points, spin-polarised): 82 to 85 s each on 4 vCPUs (Intel Xeon).", "PBEsol+U search for the lowest filling of the orbitals (36 atoms, 9 k-points, spin-polarised, light settings): 68 s on 4 vCPUs (Intel Xeon).", "PBEsol+U relaxation, 3 runs (36 atoms, spin-polarised): from 43 s (18 k-points, 2 steps) to 2.9 min (24 k-points, 15 steps) on 16 vCPUs (Intel Xeon), summing to 5.3 min.", "PBEsol+U single point with band energies, 2 runs (36 atoms, 80 k-points, spin-polarised): 2.4 min (bands at 61 k-points) and 3.2 min (bands at 50 k-points) on 16 vCPUs (Intel Xeon).", "PBEsol+U DFPT Γ-point phonons, permittivity and Born charges with their ground state (36 atoms, 48 k-points, further k-points of its own for the field's response, spin-polarised): 44 min on 16 vCPUs (Intel Xeon).", "Together these used 111 vCPU-hours."]}}